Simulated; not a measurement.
{"formula": "BeZnSn2As4", "space_group": "I-4", "property": "surface energy and band edges", "of": {"face": "(1 0 1)", "terminations": ["As, with Sn at 0.86 Å beneath it as cut", "Zn, with As at 0.68 Å beneath it as cut"]}, "method": {"name": "r²SCAN on a slab", "program": "dft"}, "notes": ["The cut breaks 5.4 Zn–As (2.45 Å), 2.7 Be–As (2.28 Å) and 2.7 Sn–As (2.63 Å) bonds per nm², for the two new faces together.", "The slab's two sides differ, so its energy and stress are their means, and any pair of numbers is in the order of the terminations.", "The slab is bare and stoichiometric. A learned potential (PET-OMat) chose its cut.", "The values leave out spin–orbit coupling.", "The remaining notes are on the crystal's structure and ground state.", "With spin–orbit coupling a gap in r²SCAN is usually too narrow, so it needn't be nearer the real one than the gap without."], "caution": "Some of these results are doubtful; see the notes after them.", "structure": {"cell": {"a": 5.73, "c": 11.554}, "sites": [["Be", "2a", 0, 0, 0], ["Zn", "2c", 0, 0.5, 0.25], ["Sn", "2b", 0, 0, 0.5], ["Sn", "2d", 0, 0.5, 0.75], ["As", "8g", 0.2119, 0.2362, 0.1197]], "relaxed_in": "r²SCAN", "starting_structure": "a calculated one from the Open Quantum Materials Database", "slab": {"atoms": 32, "thickness_A": 20.5, "surface_cell": {"a": 5.73, "b": 7.06, "gamma": 114.0}}}, "values": {"mean_surface_energy_J_per_m2": null, "ionisation_energy_eV": null, "electron_affinity_eV": null}, "ground_state": {"method": "r²SCAN", "program": "dft", "energy_above_hull_meV_per_atom": 5, "magnetic_order": "none"}, "notes_on_the_results": {"notes": ["As cut, the slab has an electric field inside, from a polar cut or from charge that passes between its sides, and it wasn't relaxed. Another termination of this face needn't have one. Such a field tilts a slab's levels, and makes its energy depend on its thickness. So its figures are unreliable, and none is given as a value.", "The remaining notes are on the crystal's structure and ground state.", "At its size, the gap in r²SCAN is typically 20 to 40% too narrow, by our tests, and can be under half the real one."], "on_the_method": {"known_error": "None applies, since it gives no value."}}, "run_times": {"this_property": ["The learned potential PET-OMat, first guess at the structure, which DFT may not use (8 atoms): 14 s on 4 vCPUs (Intel Xeon).", "The learned potential PET-OMat, screening and relaxations of candidate slabs, 3 runs (at most 128 atoms): from 54 s (1 face) to 4.5 min (14 faces) on 16 vCPUs (Intel Xeon), summing to 6.4 min.", "r²SCAN single point, 28 runs: from 15 s (16 atoms, 84 k-points) to 9.2 min (112 atoms, 24 k-points, cell with vacuum) on 16 vCPUs (AMD EPYC), summing to 51 min.", "r²SCAN single point, 3 runs (8 atoms): from 19 s (168 k-points) to 22 s (150 k-points) on 4 vCPUs (AMD EPYC), summing to 60 s.", "r²SCAN relaxation in a fixed cell, 7 runs (cell with vacuum): from 53 s (48 atoms, 8 k-points, 5 steps) to 4.7 min (64 atoms, 24 k-points, 7 steps) on 16 vCPUs (AMD EPYC), summing to 16 min.", "r²SCAN single point with band energies, 2 runs (cell with vacuum): 2.3 min (56 atoms, 12 k-points, bands at 17 k-points) and 3.2 min (64 atoms, 15 k-points, bands at 22 k-points) on 16 vCPUs (AMD EPYC).", "r²SCAN single point with band energies, 2 runs (8 atoms, bands at 1 k-point): 6 s (75 k-points) and 8 s (5×5×5 k-mesh) on 4 vCPUs (AMD EPYC).", "HSE06 single point with band energies (8 atoms, 75 k-points, bands at 2 k-points): 22 s on 16 vCPUs (AMD EPYC).", "HSE06 single point, 3 runs (6 k-points, cell with vacuum): from 33 min (40 atoms) to 81 min (48 atoms) on 16 vCPUs (AMD EPYC), summing to 2.8 h.", "Together these used 66 vCPU-hours.", "These runs were for 6 cuts of its faces together."]}}